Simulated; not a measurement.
{"subject": "Diffusion of B along the Σ5 (210)[001] symmetric tilt boundary of Ag (fcc)", "series": ["Solutes and the host's own atoms diffusing along the Σ5 (210)[001] symmetric tilt boundary of Ag (fcc), in which the moving element changes", "Diffusion of B along grain boundaries of Ag (fcc), in which the boundary changes", "Diffusion of B along the Σ5 (210)[001] symmetric tilt boundary of metals, in which the host changes"], "method": "Plane-wave PAW r²SCAN, at a cutoff of 420 eV, with no spin–orbit coupling, zero-point energy, tunnelling or entropy. The periodic cell has 116 sites and one defect, 8.2 Å from its images. Its size is fixed, as are the atoms at its second boundary, 13.6 Å away. The perfect crystal's cell has 108 sites, and meshes that are about as dense. A learned potential proposed the defect's forms and the hops between them, some of several atoms at once, within about 4.5 Å of the boundary. An optimiser of ours then relaxed on r²SCAN's forces the forms that might be lowest, and the forms and saddles of the lowest routes, aiming at 0.03 eV/Å, on 5 k-points and with a Gaussian smearing of 0.25 eV. Those runs had no spin. Hops in which atoms pass from site to site in a ring round the cell were left out. Each relaxed hop was traced from end to end, in steps that move no atom by more than about 1 Å, so a short one may have no points but its ends and its top. No frequencies were calculated. Each energy is a single point on 27 k-points, with a search for lower electronic states, extrapolated from a smearing of 0.15 eV. There the program solves a few k-points and interpolates to the rest, and the search's trials take a coarser mesh. The other methods are such single points on r²SCAN's deciding structures, on 27 k-points, scaled to their own volume of Ag: PBEsol (330 eV, lengths × 0.9869) and RPBE (330 eV, lengths × 1.0255). Lengths, charges and moments are r²SCAN's. A route is a chain of hops that carries B on without end, at least partly along the named direction, and its migration barrier is its highest point over that defect's lowest form. Each activation energy counts from the lowest state in its own cell, so where the boundary binds the mover it can have a higher one than the crystal and still carry more. An activation energy adds the cost of forming that defect from the lowest state of B in the same cell, with the host's atoms taken from or given to the perfect crystal. B was made to travel only as an interstitial.", "known_errors": "In random cases without a gap, a second search, twice as hard and on another potential, changed the easiest direction's value by 0.03 eV on average (2% of the mean value), and by over 0.1 eV in 4 of 32, and the other direction's by 0.02 eV on average (1% of the mean value), and by over 0.1 eV in 3 of 32. In tests, mostly of metals' grain boundaries, a new search in a cell of about twice the area changed the easiest direction's value by 0.15 eV on average (8% of the mean value), and by over 0.1 eV in 7 of 12, and the other direction's by 0.13 eV on average (6% of the mean value), and by over 0.1 eV in 3 of 11. One ordered boundary or interface at 0 K isn't a real one, which is more disordered and has many routes.", "lab_check": "This sort missed its lab check, of activation energies in metals. Differences between guests in one metal were off by 0.41 eV, or 148% of their measured size. Differences between metals' self-diffusion were off by 0.50 eV, or 54% of their measured size. Most guests' measurements are of the triple product, which includes segregation, and were compared with the route's top over the guest in the perfect crystal. The median of three of our higher-energy boundaries stood for a polycrystal. Each was taken in its easiest direction, though a real polycrystal needs the harder ones too.", "clean_boundary": {"method": "r²SCAN", "crystal": "fcc", "sigma": 5, "disorientation_deg": 36.87, "energy_J_m2": 0.581, "excess_volume_A": 0.32, "work_of_separation_J_m2": 1.65, "roomiest_hole_radius_A": 2.2, "roomiest_hole_radius_in_the_bulk_A": 2.05, "repeat_in_coincidence_cells": 4, "found_by": "A search of 2,314 trials on interatomic potentials, ranked by the learned PET-MAD, varied the grains' slide, the boundary's number of atoms and its repeat, at the crystal's composition. r²SCAN relaxed the lowest candidates, and this is the lowest of those that ended soundly, or the simplest that ties with it. Another form lies within 3% of its energy."}, "in_the_perfect_crystal": [{"defect": "B on a site", "searched": {"PET-MAD": {"starts": 5, "forms": 1}, "r²SCAN": {"forms": 1}}, "forms": [{"form": "A", "B": {"neighbours_A": {"Ag": [2.19, 2.19, 2.19, 2.19, 2.61]}, "next_atom_beyond_those_A": 3.2, "Voronoi_volume_A3": 15.0, "from_the_nearest_Ag_site_A": 1.49, "Bader_charge_e": -0.05}, "over_the_lowest_form_eV": {"r²SCAN": 0.0}}], "lowest_form_over_the_lowest_state_of_B_here_eV": {"r²SCAN": 0.76, "PBEsol": 0.88, "RPBE": 0.76}}, {"defect": "B as an interstitial", "searched": {"PET-MAD": {"starts": 19, "forms": 1, "paths": 3}, "r²SCAN": {"forms": 1, "paths": 1}}, "forms": [{"form": "A", "B": {"neighbours_A": {"Ag": [2.18, 2.18, 2.18, 2.18, 2.18, 2.18]}, "next_atom_beyond_those_A": 3.57, "Voronoi_volume_A3": 10.3, "Bader_charge_e": -0.02}, "over_the_lowest_form_eV": {"r²SCAN": 0.0}}], "lowest_form_over_the_lowest_state_of_B_here_eV": {"r²SCAN": 0.0, "PBEsol": 0.0, "RPBE": 0.0}, "main_hops": [{"hop": 1, "between_forms": ["A", "A"], "atoms_that_move_A": [["B", 2.9]], "B_at_the_top": {"neighbours_A": {"Ag": [2.02, 2.02, 2.39, 2.39, 2.39, 2.39]}, "next_atom_beyond_those_A": 3.28, "Voronoi_volume_A3": 11.5, "Bader_charge_e": -0.0}, "top_over_its_two_ends_eV": {"r²SCAN": [0.87, 0.87]}, "top_over_the_lowest_form_eV": {"r²SCAN": 0.87}}], "lowest_route_in_any_direction": {"hops_in_a_repeat": 1, "repeat_A": 2.9, "highest_hop": 1, "migration_barrier_eV": {"r²SCAN": 0.87, "PBEsol": 1.0, "RPBE": 0.82}}}], "at_the_boundary": [{"defect": "B on a site", "searched": {"PET-MAD": {"starts": 35, "forms": 19}, "r²SCAN": {"forms": 2}}, "forms": [{"form": "A", "B": {"height_A": 0.87, "neighbours_A": {"Ag": [2.35, 2.41, 2.42, 2.44, 2.47, 2.54, 2.58, 2.65, 2.69]}, "next_atom_beyond_those_A": 3.39, "Voronoi_volume_A3": 12.4, "from_the_nearest_Ag_site_A": 0.52, "Bader_charge_e": -0.22}, "host_atoms_well_off_their_sites": 1, "over_the_lowest_form_eV": {"r²SCAN": 0.0}}], "lowest_form_over_the_lowest_state_of_B_here_eV": {"r²SCAN": 0.17, "PBEsol": 0.16, "RPBE": 0.18}}, {"defect": "B as an interstitial", "searched": {"PET-MAD": {"starts": 139, "forms": 74, "paths": 691}, "r²SCAN": {"forms": 32, "paths": 14, "further_tops_looked_at": 99}}, "forms": [{"form": "A", "B": {"height_A": 2.14, "neighbours_A": {"Ag": [2.22, 2.28, 2.32, 2.32, 2.38, 2.46, 2.47]}, "next_atom_beyond_those_A": 3.17, "Voronoi_volume_A3": 11.8, "Bader_charge_e": -0.14}, "host_atoms_well_off_their_sites": 8, "over_the_lowest_form_eV": {"r²SCAN": 0.0}}, {"form": "B", "B": {"height_A": 0.92, "neighbours_A": {"Ag": [2.26, 2.3, 2.3, 2.34, 2.37, 2.38]}, "next_atom_beyond_those_A": 3.0, "Voronoi_volume_A3": 12.2, "Bader_charge_e": -0.14}, "over_the_lowest_form_eV": {"r²SCAN": 0.0}}, {"form": "C", "B": {"height_A": 0.83, "neighbours_A": {"Ag": [2.25, 2.26, 2.27, 2.28, 2.32, 2.4, 2.76]}, "next_atom_beyond_those_A": 3.17, "Voronoi_volume_A3": 11.8, "Bader_charge_e": -0.12}, "host_atoms_well_off_their_sites": 6, "over_the_lowest_form_eV": {"r²SCAN": 0.02}}, {"form": "D", "B": {"height_A": 0.87, "neighbours_A": {"Ag": [2.26, 2.26, 2.28, 2.28, 2.29, 2.33]}, "next_atom_beyond_those_A": 3.02, "Voronoi_volume_A3": 11.9, "Bader_charge_e": -0.11}, "over_the_lowest_form_eV": {"r²SCAN": 0.04}}, {"form": "E", "B": {"height_A": 0.79, "neighbours_A": {"Ag": [2.25, 2.25, 2.27, 2.29, 2.34, 2.46, 2.65]}, "next_atom_beyond_those_A": 3.12, "Voronoi_volume_A3": 11.8, "Bader_charge_e": -0.13}, "host_atoms_well_off_their_sites": 6, "over_the_lowest_form_eV": {"r²SCAN": 0.05}}, {"form": "F", "B": {"height_A": 0.91, "neighbours_A": {"Ag": [2.23, 2.29, 2.29, 2.3, 2.32, 2.33]}, "next_atom_beyond_those_A": 2.87, "Voronoi_volume_A3": 11.9, "Bader_charge_e": -0.12}, "over_the_lowest_form_eV": {"r²SCAN": 0.05}}, {"form": "G", "B": {"height_A": 0.83, "neighbours_A": {"Ag": [2.25, 2.26, 2.28, 2.28, 2.31, 2.41]}, "next_atom_beyond_those_A": 2.77, "Voronoi_volume_A3": 11.8, "Bader_charge_e": -0.12}, "host_atoms_well_off_their_sites": 2, "over_the_lowest_form_eV": {"r²SCAN": 0.05}}, {"form": "H", "B": {"height_A": 0.84, "neighbours_A": {"Ag": [2.25, 2.26, 2.28, 2.28, 2.31, 2.41, 2.75]}, "next_atom_beyond_those_A": 3.18, "Voronoi_volume_A3": 11.8, "Bader_charge_e": -0.12}, "host_atoms_well_off_their_sites": 2, "over_the_lowest_form_eV": {"r²SCAN": 0.06}}, {"form": "I", "B": {"height_A": 0.65, "neighbours_A": {"Ag": [2.22, 2.22, 2.26, 2.26, 2.32, 2.37]}, "next_atom_beyond_those_A": 2.87, "Voronoi_volume_A3": 12.0, "Bader_charge_e": -0.08}, "host_atoms_well_off_their_sites": 7, "over_the_lowest_form_eV": {"r²SCAN": 0.21}}, {"form": "J", "B": {"height_A": 0.66, "neighbours_A": {"Ag": [2.22, 2.22, 2.26, 2.26, 2.32, 2.37, 2.85]}, "next_atom_beyond_those_A": 3.45, "Voronoi_volume_A3": 12.0, "Bader_charge_e": -0.08}, "over_the_lowest_form_eV": {"r²SCAN": 0.21}}], "lowest_form_over_the_lowest_state_of_B_here_eV": {"r²SCAN": 0.0, "PBEsol": 0.0, "RPBE": 0.0}, "main_hops": [{"hop": 1, "between_forms": ["G", "B"], "atoms_that_move_A": [["Ag", 1.19], ["B", 1.14], ["Ag", 1.09]], "B_at_the_top": {"height_A": 0.8, "neighbours_A": {"Ag": [2.21, 2.25, 2.29, 2.31, 2.38, 2.49, 2.59, 2.81]}, "next_atom_beyond_those_A": 3.35, "Voronoi_volume_A3": 11.6, "Bader_charge_e": -0.14}, "top": "A saddle that converged only to 0.17 eV/Å.", "top_over_its_two_ends_eV": {"r²SCAN": [0.09, 0.15]}, "top_over_the_lowest_form_eV": {"r²SCAN": 0.15}}, {"hop": 2, "between_forms": ["D", "J"], "atoms_that_move_A": [["B", 2.53]], "B_at_the_top": {"height_A": 0.27, "neighbours_A": {"Ag": [2.18, 2.2, 2.23, 2.29, 2.42]}, "next_atom_beyond_those_A": 2.68, "Voronoi_volume_A3": 12.6, "Bader_charge_e": -0.08}, "top_over_its_two_ends_eV": {"r²SCAN": [0.32, 0.15]}, "top_over_the_lowest_form_eV": {"r²SCAN": 0.36}}, {"hop": 3, "between_forms": ["E", "G"], "atoms_that_move_A": [["B", 2.63], ["Ag", 1.22], ["Ag", 1.19]], "B_at_the_top": {"height_A": 0.28, "neighbours_A": {"Ag": [2.18, 2.19, 2.22, 2.28, 2.45, 2.68]}, "next_atom_beyond_those_A": 2.91, "Voronoi_volume_A3": 12.6, "Bader_charge_e": -0.08}, "top_over_the_lowest_form_eV": {"r²SCAN": 0.36}}, {"hop": 4, "between_forms": ["F", "J"], "atoms_that_move_A": [["B", 2.65]], "B_at_the_top": {"height_A": 0.29, "neighbours_A": {"Ag": [2.18, 2.19, 2.23, 2.28, 2.46, 2.64]}, "next_atom_beyond_those_A": 2.96, "Voronoi_volume_A3": 12.7, "Bader_charge_e": -0.08}, "top_over_its_two_ends_eV": {"r²SCAN": [0.15]}, "top_over_the_lowest_form_eV": {"r²SCAN": 0.36}}, {"hop": 5, "between_forms": ["I", "C"], "atoms_that_move_A": [["B", 2.52]], "B_at_the_top": {"height_A": 0.3, "neighbours_A": {"Ag": [2.17, 2.19, 2.23, 2.27, 2.44, 2.67]}, "next_atom_beyond_those_A": 2.94, "Voronoi_volume_A3": 12.6, "Bader_charge_e": -0.07}, "top_over_its_two_ends_eV": {"r²SCAN": [0.16, 0.35]}}, {"hop": 6, "between_forms": ["H", "B"], "atoms_that_move_A": [["B", 3.88], ["Ag", 1.19], ["Ag", 1.01]], "B_at_the_top": {"height_A": 0.33, "neighbours_A": {"Ag": [2.16, 2.18, 2.21, 2.41]}, "next_atom_beyond_those_A": 2.71, "Voronoi_volume_A3": 14.0, "Bader_charge_e": -0.06}, "top_over_its_two_ends_eV": {"r²SCAN": [0.47, 0.52]}, "top_over_the_lowest_form_eV": {"r²SCAN": 0.52}}], "lowest_route_along_[001]": {"highest_hop": 5, "migration_barrier_eV": {"r²SCAN": 0.37, "PBEsol": 0.42, "RPBE": 0.31}}, "lowest_route_along_[1-20]": {"hops_in_a_repeat": 6, "repeat_A": {"[001]": 0.0, "[1-20]": 9.18}, "highest_hop": 6, "migration_barrier_eV": {"r²SCAN": 0.52, "PBEsol": 0.64, "RPBE": 0.48}}}], "result": {"in the perfect crystal": {"carried_in_r²SCAN_by": "B as an interstitial", "activation_energy_eV": {"r²SCAN": 0.87, "PBEsol": 1.0, "RPBE": 0.82}}, "along [001]": {"carried_in_r²SCAN_by": "B as an interstitial"}, "along [1-20]": {"carried_in_r²SCAN_by": "B as an interstitial", "activation_energy_eV": {"r²SCAN": 0.52, "PBEsol": 0.64, "RPBE": 0.48}}, "segregation_energy_eV_negative_if_bound": {"r²SCAN": -0.53, "PBEsol": -0.67, "RPBE": -0.33}, "with_the_segregation_energy_counted": {"about": "That difference plus the segregation energy is the change in the activation energy of the flux of B, while it's dilute and in equilibrium with the perfect crystal. A strongly bound one soon fills its sites, and then gains less.", "easiest_direction_less_the_perfect_crystal_eV": {"r²SCAN": -1.04, "PBEsol": -1.24, "RPBE": -0.84}, "agreement": "The methods agree on the sign. In r²SCAN, PBEsol and RPBE that flux has a lower activation energy along the boundary. They span 0.40 eV, or 32% of the largest."}, "log10_rates": {"about": "The common logarithm of (kT/h) exp(−E/kT), per second, with that activation energy as E. The prefactor is assumed, and entropies and correlation are left out, so it may be off by a few powers of ten.", "at_100_C": {"easiest direction": {"r²SCAN": 7.9, "PBEsol": 7.2, "RPBE": 8.7, "spread": 1.5}, "perfect crystal": {"r²SCAN": 1.1, "PBEsol": -0.6, "RPBE": 1.8, "spread": 2.4}}, "at_400_C": {"easiest direction": {"r²SCAN": 10.4, "PBEsol": 10.0, "RPBE": 10.8, "spread": 0.8}, "perfect crystal": {"r²SCAN": 6.6, "PBEsol": 5.7, "RPBE": 7.0, "spread": 1.3}}}}, "structures": {"of": "B as an interstitial, at the boundary, relaxed in r²SCAN", "cell_A": [[8.2101, 0.0, 0.0], [0.0, 9.1792, 0.0], [0.0, 0.0, 27.2499]], "boundary_at_z_A": 13.62, "symbols": "Ag Ag Ag Ag Ag Ag Ag Ag Ag Ag Ag Ag Ag Ag Ag Ag Ag Ag Ag Ag Ag Ag Ag Ag Ag Ag Ag Ag Ag Ag Ag Ag Ag Ag Ag Ag Ag Ag Ag Ag Ag Ag Ag Ag Ag Ag Ag Ag Ag Ag Ag Ag Ag Ag Ag Ag Ag Ag Ag Ag Ag Ag Ag Ag Ag Ag Ag Ag Ag Ag Ag Ag Ag Ag Ag Ag Ag Ag Ag Ag Ag Ag Ag Ag Ag Ag Ag Ag Ag Ag Ag Ag Ag Ag Ag Ag Ag Ag Ag Ag Ag Ag Ag Ag Ag Ag Ag Ag Ag Ag Ag Ag Ag Ag Ag Ag B", "lowest_form_A": [[0.47, 8.31, 0.43], [5.67, 8.31, 0.44], [3.07, 3.77, 0.56], [7.18, 5.92, 0.77], [3.08, 6.4, 1.29], [1.12, 1.72, 1.3], [5.04, 1.73, 1.3], [5.04, 6.32, 25.95], [1.12, 6.31, 25.95], [3.08, 1.81, 25.96], [7.18, 1.33, 26.48], [3.07, 8.36, 26.69], [5.67, 3.72, 26.81], [0.47, 3.72, 26.82], [3.08, 9.09, 2.2], [5.16, 4.57, 2.23], [0.99, 4.57, 2.23], [7.18, 0.13, 2.44], [0.97, 7.32, 3.06], [7.18, 2.8, 3.08], [5.19, 7.32, 3.06], [3.08, 2.71, 3.18], [7.18, 5.52, 3.99], [3.08, 5.5, 4.01], [1.07, 0.9, 4.1], [5.09, 0.89, 4.1], [5.14, 3.65, 4.97], [3.08, 8.22, 4.95], [1.02, 3.65, 4.96], [7.19, 8.23, 5.02], [1.03, 6.4, 5.84], [5.13, 6.41, 5.84], [7.17, 1.8, 5.88], [3.09, 1.8, 5.93], [3.07, 4.56, 6.76], [7.19, 4.56, 6.76], [1.03, 9.14, 6.83], [5.12, 9.13, 6.85], [5.14, 2.71, 7.74], [3.08, 7.31, 7.7], [1.02, 2.7, 7.69], [7.19, 7.31, 7.72], [1.03, 5.49, 8.6], [5.13, 5.47, 8.54], [7.16, 0.86, 8.66], [3.1, 0.85, 8.67], [3.02, 3.61, 9.5], [7.24, 3.62, 9.5], [5.13, 8.18, 9.65], [1.02, 8.24, 9.58], [5.13, 1.75, 10.54], [3.06, 6.41, 10.44], [1.02, 1.81, 10.46], [7.19, 6.41, 10.46], [1.03, 4.67, 11.38], [7.13, -0.01, 11.45], [3.14, -0.02, 11.46], [5.13, 4.4, 11.15], [2.98, 2.9, 12.32], [7.29, 2.9, 12.32], [5.13, 8.07, 13.2], [1.03, 7.36, 12.32], [3.54, 1.01, 14.18], [1.02, 5.4, 14.15], [6.63, 5.59, 13.13], [6.72, 1.01, 14.18], [1.02, 0.81, 13.07], [3.61, 5.6, 13.11], [1.03, 2.79, 14.91], [5.13, 3.35, 14.29], [7.35, 7.51, 14.95], [2.92, 7.5, 14.95], [5.13, -0.09, 16.07], [3.12, 4.62, 15.8], [7.14, 4.61, 15.8], [1.03, 9.34, 15.89], [7.14, 1.9, 16.79], [1.02, 6.45, 16.8], [3.12, 1.91, 16.79], [5.14, 6.4, 16.66], [1.03, 3.7, 17.65], [5.13, 3.7, 17.63], [7.23, 8.3, 17.73], [3.03, 8.29, 17.74], [3.1, 5.52, 18.56], [5.13, 0.96, 18.68], [7.17, 5.52, 18.58], [1.03, 0.97, 18.65], [7.18, 2.78, 19.52], [3.08, 2.78, 19.54], [1.02, 7.36, 19.55], [5.14, 7.37, 19.49], [5.12, 4.6, 20.41], [1.03, 4.61, 20.41], [7.18, 0.03, 20.48], [3.08, 0.03, 20.48], [3.09, 6.44, 21.31], [5.13, 1.86, 21.41], [7.17, 6.44, 21.36], [1.03, 1.86, 21.4], [7.19, 3.68, 22.23], [3.07, 3.67, 22.29], [1.01, 8.28, 22.29], [5.14, 8.28, 22.27], [5.09, 5.51, 23.15], [1.07, 5.52, 23.15], [3.08, 0.94, 23.23], [7.18, 0.95, 23.26], [3.08, 7.32, 24.07], [5.19, 2.75, 24.19], [7.18, 7.41, 24.17], [0.97, 2.75, 24.19], [7.18, 4.73, 24.81], [1.0, 9.18, 25.02], [5.16, 9.18, 25.02], [3.08, 4.5, 25.05], [5.12, 6.66, 11.48]], "top_of_the_easiest_route_A": [[0.47, 8.31, 0.43], [5.67, 8.31, 0.44], [3.07, 3.77, 0.56], [7.18, 5.92, 0.77], [3.08, 6.4, 1.29], [1.12, 1.72, 1.3], [5.04, 1.73, 1.3], [5.04, 6.32, 25.95], [1.12, 6.31, 25.95], [3.08, 1.81, 25.96], [7.18, 1.33, 26.48], [3.07, 8.36, 26.69], [5.67, 3.72, 26.81], [0.47, 3.72, 26.82], [3.06, 9.09, 2.2], [5.14, 4.59, 2.22], [0.99, 4.59, 2.22], [7.17, 0.13, 2.44], [0.95, 7.33, 3.06], [7.16, 2.82, 3.05], [5.16, 7.34, 3.07], [3.06, 2.73, 3.17], [7.16, 5.54, 3.98], [3.05, 5.52, 4.01], [1.04, 0.92, 4.1], [5.06, 0.91, 4.09], [5.11, 3.69, 4.95], [3.03, 8.24, 4.97], [0.98, 3.68, 4.93], [7.14, 8.25, 5.03], [0.98, 6.44, 5.86], [5.08, 6.44, 5.84], [7.13, 1.84, 5.85], [3.04, 1.84, 5.9], [3.02, 4.61, 6.75], [7.14, 4.62, 6.75], [0.97, 9.17, 6.83], [5.06, 9.16, 6.83], [5.06, 2.77, 7.7], [3.0, 7.33, 7.75], [0.96, 2.77, 7.66], [7.13, 7.35, 7.76], [0.97, 5.54, 8.66], [5.06, 5.54, 8.54], [7.1, 0.92, 8.61], [3.0, 0.9, 8.62], [2.96, 3.71, 9.49], [7.14, 3.7, 9.45], [5.01, 8.21, 9.62], [0.98, 8.24, 9.61], [4.96, 1.79, 10.43], [3.02, 6.44, 10.68], [0.96, 1.88, 10.37], [7.07, 6.46, 10.52], [0.92, 4.66, 11.4], [7.08, 0.02, 11.29], [3.0, 0.02, 11.42], [5.06, 4.54, 11.11], [2.99, 2.9, 12.32], [6.92, 2.73, 12.15], [5.12, 7.73, 12.69], [0.86, 7.5, 12.42], [3.55, 0.82, 14.07], [3.9, 5.34, 13.39], [9.45, 5.46, 14.19], [6.54, 0.71, 13.96], [0.9, 1.04, 13.03], [6.77, 5.33, 13.16], [1.29, 2.76, 15.08], [5.18, 3.09, 14.64], [7.31, 7.4, 14.91], [3.12, 7.41, 14.97], [5.18, -0.14, 16.09], [3.21, 4.61, 16.0], [7.3, 4.55, 15.85], [1.12, 9.2, 15.78], [7.22, 1.79, 16.65], [1.1, 6.44, 16.82], [3.25, 1.8, 16.79], [5.27, 6.34, 16.73], [1.1, 3.64, 17.74], [5.26, 3.61, 17.66], [7.3, 8.25, 17.71], [3.11, 8.22, 17.76], [3.16, 5.49, 18.66], [5.22, 0.9, 18.69], [7.25, 5.48, 18.62], [1.1, 0.91, 18.58], [7.26, 2.71, 19.5], [3.15, 2.73, 19.53], [1.07, 7.32, 19.57], [5.22, 7.32, 19.53], [5.19, 4.56, 20.44], [1.08, 4.57, 20.45], [7.26, -0.01, 20.48], [3.12, -0.01, 20.48], [3.14, 6.42, 21.35], [5.18, 1.82, 21.41], [7.22, 6.41, 21.4], [1.08, 1.82, 21.38], [7.23, 3.64, 22.23], [3.12, 3.64, 22.29], [1.05, 8.25, 22.31], [5.18, 8.26, 22.28], [5.11, 5.49, 23.16], [1.1, 5.5, 23.17], [3.11, 0.92, 23.23], [7.21, 0.93, 23.26], [3.1, 7.32, 24.08], [5.21, 2.73, 24.19], [7.2, 7.4, 24.2], [1.0, 2.73, 24.18], [7.2, 4.72, 24.81], [1.01, 9.18, 25.03], [5.17, 9.16, 25.02], [3.1, 4.5, 25.05], [0.3, 3.63, 13.33]]}, "run_times": ["search for forms and paths on the learned potential PET-MAD, 18 runs (108 to 117 atoms): 2 to 993 s each on 8 vCPUs (AMD EPYC, Intel Xeon).", "search for forms and paths on the learned potential PET-MAD (117 atoms): 4,057 s on 16 vCPUs (Intel Xeon).", "force constants on the learned potential PET-MAD, from which DFT's optimiser starts, 17 runs (116 to 117 atoms): 47 to 174 s each on 8 vCPUs (AMD EPYC, Intel Xeon).", "r²SCAN relaxations of forms, paths and saddles in the DFT code, 24 runs (116 to 117 atoms): 22 to 266 s each on one H100.", "r²SCAN single point, with a search for lower electronic states, in the DFT code, 21 runs (108 to 117 atoms): 33 to 41 s each on one H100.", "PBEsol stresses of the perfect crystal, for its lattice, in the DFT code (1 atoms): 7 s on 16 vCPUs (AMD EPYC).", "PBEsol single point, with a search for lower electronic states, in the DFT code, 9 runs (108 to 117 atoms): 18 to 37 s each on one H100.", "RPBE stresses of the perfect crystal, for its lattice, in the DFT code (1 atoms): 5 s on 16 vCPUs (AMD EPYC).", "RPBE single point, with a search for lower electronic states, in the DFT code, 9 runs (108 to 117 atoms): 13 to 23 s each on one H100.", "r²SCAN single point, with a search for lower electronic states, in the DFT code, 2 runs (108 to 116 atoms): 186 to 473 s each on 16 vCPUs (AMD EPYC).", "PBEsol single point, with a search for lower electronic states, in the DFT code, 2 runs (108 to 116 atoms): 62 to 226 s each on 16 vCPUs (AMD EPYC).", "RPBE single point, with a search for lower electronic states, in the DFT code, 2 runs (108 to 116 atoms): 65 to 240 s each on 16 vCPUs (AMD EPYC).", "r²SCAN relaxations of forms, paths and saddles in the DFT code, 3 runs (108 to 109 atoms): 300 to 881 s each on 8 vCPUs (AMD EPYC 9755)."]}